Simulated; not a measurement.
{"formula": "K2PtSe2", "space_group": "Immm", "property": "relaxed structure and formation energy", "method": {"name": "r²SCAN+rVV10", "program": "our DFT code", "known_error": "On compounds with a large volume per atom in our tests, it missed measured formation enthalpies by 0.06 eV per atom and volumes by 1.7% on average. Its competing phases and elements may have used any of our builds. Put on one zero, their energies agreed within 0.13 meV per atom in nine of ten, but about one magnetic run in fifty ended in another state."}, "notes": ["A learned potential took the relaxation's first steps, and DFT finished it. No distortion of lower symmetry was looked for, except any that an order of spins or orbitals brings, so the crystal may be unstable against one.", "The values with spin–orbit coupling rest on a further run, with no atom moved. All the others leave it out. In our tests on six compounds, our DFT code and VASP differed by 0.01 eV per atom on average in the coupling's effect on the formation energy.", "The hull is built from a list of measured and predicted phases of these elements, in the same method. Most of those were relaxed by a learned potential and then loosely by DFT, which in a few left the potential's cell as it was.", "In our tests the cohesive energies of 22 transition metals missed by 0.4 eV per atom on average, and a compound carries its elements' errors in proportion.", "The formation energy is relative to bcc K, fcc Pt and trigonal Se.", "The gap in r²SCAN+rVV10 is typically 20 to 30% too narrow, by our tests."], "caution": "Some of these results are doubtful; see the notes after them.", "structure": {"cell": {"a": 3.749, "b": 7.329, "c": 9.604}, "sites": [["K", "4i", 0, 0, 0.3007], ["Pt", "2b", 0, 0.5, 0.5], ["Se", "4g", 0, 0.2229, 0]], "relaxed_in": "r²SCAN+rVV10", "before_relaxation": {"source": "a calculated one from the Materials Project", "space_group": "Immm", "cell": {"a": 3.769, "b": 7.383, "c": 9.719}, "sites": [["K", "4i", 0, 0, 0.3], ["Pt", "2b", 0, 0.5, 0.5], ["Se", "4g", 0, 0.2211, 0]]}}, "values": {"formation_energy_eV_per_atom": -1.061, "energy_above_hull_meV_per_atom": 0, "cohesive_energy_eV_per_atom": 3.74, "band_gap_eV": 1.2, "gap_is_direct": false, "least_direct_gap_eV": 1.82, "density_g_per_cm3": 5.43, "volume_Å3_per_atom": 26.39, "magnetic_order": "none", "formation_energy_with_spin_orbit_eV_per_atom": -1.046, "band_gap_with_spin_orbit_eV": 1.18, "least_direct_gap_with_spin_orbit_eV": 1.69, "dimensions_of_bonding": 3, "is_polar": false, "nearest_neighbours_Å": {"Pt–Se": 2.49, "K–Se": 3.32}, "neighbours": {"K": "6 Se (2 at 3.32 and 4 at 3.36 Å)", "Pt": "4 Se at 2.49 Å [PtSe₄ square, angles 82 to 98°]", "Se": "2 Pt at 2.49 Å (98° apart) and 6 K (2 at 3.32 and 4 at 3.36 Å)"}, "shortest_distances_of_other_pairs_Å": {"K–Pt": 3.44, "K–K": 3.75, "Pt–Pt": 3.75}, "lowest_mixture_of_other_formulas": [{"formula": "K2Se", "space_group": "Fm-3m", "share_of_atoms": 0.48, "formation_energy_eV_per_atom": -1.292, "structure_is_from": "the Materials Project"}, {"formula": "KPt2Se3", "space_group": "R-3m", "share_of_atoms": 0.48, "formation_energy_eV_per_atom": -0.715, "structure_is_from": "the Materials Project"}, {"formula": "Pt", "share_of_atoms": 0.04}], "energy_above_that_mixture_meV_per_atom": -98}, "notes_on_the_results": {"notes": ["Through its 4 Se, Pt shares edges with 2 Pt. That count leaves out K.", "Learned potentials relaxed some other structures of this formula and put them higher, and DFT didn't calculate them, so one may still be lower. The nearest is in space group Cmc2_1, and is estimated to lie about 25 meV per atom higher.", "The relaxed crystal is itself among the listed phases, one from the Materials Project, and the Materials Project or the COD lists a sample in its space group.", "No moments survive from a start with parallel spins.", "The band gap is indirect, from the zone-boundary point k = (0, 0, 1) to a point near k = (0.26, 0.5, 0.01). The least direct gap lies at a point near k = (0.23, 0.5, 0.01). Here k is in the reciprocal axes of the conventional cell."]}, "run_times": {"relaxation_and_ground_state": ["Our DFT code, r²SCAN+rVV10 single point, 3 runs (5 atoms): from 5 s (48 k-points) to 9 s (288 k-points) on 4 vCPUs (AMD EPYC), summing to 21 s.", "Our DFT code, r²SCAN+rVV10 relaxation (5 atoms, 72 k-points, 6 steps): 7 s on 4 vCPUs (AMD EPYC).", "Our DFT code, r²SCAN+rVV10 single point with band energies, 4 runs (5 atoms, 72 k-points): from 4 s (bands at 17 k-points) to 10 s (bands at 102 k-points) on 4 vCPUs (AMD EPYC), summing to 25 s.", "Our DFT code, r²SCAN+rVV10+SOC single point with band energies (5 atoms, 48 k-points, bands at 11 k-points): 10 s on 4 vCPUs (AMD EPYC).", "Together these used 4.2 vCPU-minutes."]}}